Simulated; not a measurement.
{"formula": "KAtCl4", "space_group": "I4/mcm", "property": "spin–orbit splittings at the band edges", "method": {"name": "r²SCAN with spin–orbit coupling", "program": "dft", "known_error": "In our tests on 11 semiconductors with no atom heavier than tellurium, r²SCAN's split-off energies were typically 5% under the measured ones (in Carrier and Wei, arXiv:cond-mat/0403409), while its gaps are usually too narrow, and its spin splittings have had only one test against measurement (Sakano et al., arXiv:1205.3005)."}, "notes": ["The bands, and so the gap, were made self-consistent with spin–orbit coupling, with no atom moved.", "The crystal has an inversion, which with time reversal keeps every level twofold, so no band's spins are split.", "Coordinates of k are in the reciprocal axes of the conventional cell.", "The remaining notes are on the crystal's structure and ground state.", "Rough estimates, from structures that learned potentials relaxed, put some other structures of this formula higher, and DFT didn't calculate them.", "Nearly all the compounds of At from which the hull is built are copies of like elements' compounds, so a missing competing phase is likelier than usual.", "Spin–orbit coupling, left out unless a result names it, is strong in At. In our r²SCAN tests it raised four astatides' formation energies by 0.2 eV per At atom, lowered KAtF₄'s by as much, and narrowed the astatides' gaps by up to 0.9 eV.", "The gap of a halide in r²SCAN+rVV10 is typically 25 to 35% too narrow, by our tests."], "structure": {"cell": {"a": 7.473, "c": 13.558}, "sites": [["K", "4a", 0, 0, 0.25], ["At", "4d", 0, 0.5, 0], ["Cl", "16l", 0.174, 0.674, 0.134]], "relaxed_in": "r²SCAN+rVV10", "starting_structure": "a guess, made by putting other elements into another crystal's structure, with its cell estimated from like compounds, by learned potentials and a fit to DFT's volumes"}, "values": {"r²SCAN_gap_without_the_coupling_eV": 2.56, "r²SCAN_gap_with_the_coupling_eV": 2.6, "valence_top_at": "near k = (0.27, 0.27, 1)", "conduction_bottom_at": "zone-boundary point k = (0, 0, 1)", "valence_spin_splitting_meV": 0, "valence_spin_splitting_coefficient_α_eV_Å": 0, "conduction_spin_splitting_meV": 0, "conduction_spin_splitting_coefficient_α_eV_Å": 0}, "ground_state": {"method": "r²SCAN+rVV10", "program": "dft", "energy_above_hull_meV_per_atom": 0, "magnetic_order": "none"}, "notes_on_the_results": {"notes": ["Without the coupling, neither edge is a threefold level that lies clear of the other bands, so no split-off energy is given."]}, "run_times": {"this_property": ["r²SCAN single point, 2 runs (12 atoms): 12 s (3×3×3 k-mesh) and 23 s (5×5×5 k-mesh) on 4 vCPUs (Intel Xeon).", "r²SCAN single point with band energies, 3 runs (12 atoms, 3×3×3 k-mesh): from 7 s (bands at 17 k-points) to 42 s (bands at 42 k-points) on 4 vCPUs, summing to 59 s.", "r²SCAN+SOC single point with band energies (12 atoms, 3×3×3 k-mesh, with a search for the band edges over many further k-points): 3.4 min on 16 vCPUs (Intel Xeon).", "Together these used 60 vCPU-minutes."]}}